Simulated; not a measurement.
{"formula": "U2Mn12P7", "space_group": "P-6", "property": "relaxed structure and formation energy", "method": {"name": "r²SCAN", "program": "dft", "known_error": "On compounds of Pa to Cm in our tests, with or without rVV10, it missed over 50 measured formation enthalpies by 0.07 to 0.08 eV per atom and 147 volumes by 2.2% on average."}, "notes": ["A learned potential took the relaxation's first steps, and DFT finished it. No distortion of lower symmetry was looked for, except any that an order of spins or orbitals brings, so the crystal may be unstable against one.", "The values with spin–orbit coupling rest on a further run, with no atom moved and the spins started along c. All the others leave it out. With Pa to Cm we haven't tested the coupling's effect on the formation energy against measurement, and it can differ much between functionals and between programs.", "The hull is built from a list of measured and predicted phases of these elements, in the same method. Most of those were relaxed by a learned potential and then loosely by DFT, which in a few left the potential's cell as it was.", "In our tests the cohesive energies of 22 transition metals missed by 0.4 eV per atom on average, and a compound carries its elements' errors in proportion.", "In our tests the cohesive energies of Th to Cm missed by up to 1 eV per atom.", "The states at the Fermi level are averaged over about 0.1 eV.", "A label such as U1 counts that element's sites, in the structure's order.", "Our list of phases has no other structure of this formula, so none was compared.", "A partly filled 5f shell has several states in r²SCAN, and a calculation can end in one that is up to 0.1 eV per atom above the lowest, with another gap and another ranking of the magnetic orders. In our tests, r²SCAN's volumes for metals with moments on uranium ran from 4% too small to 7% too large.", "The moments on uranium are the spins alone, without the orbital moment, which opposes the spin and is usually as large or larger. The real moments on uranium, and their order, may be quite different, and in many such metals they vanish.", "Uranium has no stable isotope, so this crystal is radioactive.", "DFT can miss strong correlation in the 5f bands of uranium, so the real states at the Fermi level may be quite different.", "r²SCAN can give a metal moments that are too large, or that the real one lacks, and can choose the wrong order.", "r²SCAN's large moments on Mn made several metals' volumes over 5% too large in our tests."], "values": {"formation_energy_eV_per_atom": -0.679, "energy_above_hull_meV_per_atom": 0, "cohesive_energy_eV_per_atom": 4.17, "band_gap_eV": 0.0, "states_at_fermi_level_per_eV_per_atom": 0.7, "unenhanced_sommerfeld_coefficient_mJ_per_K2_per_mol_of_atoms": 1.64, "density_g_per_cm3": 7.63, "volume_Å3_per_atom": 14.02, "magnetic_order": "ferrimagnetic", "kind_of_order_is_decided_in_this_method": true, "net_moment_μB_per_formula_unit": 2.95, "formation_energy_with_spin_orbit_eV_per_atom": -0.683, "band_gap_with_spin_orbit_eV": 0.0, "states_at_fermi_level_with_spin_orbit_per_eV_per_atom": 0.65, "dimensions_of_bonding": 3, "is_polar": false, "nearest_neighbours_Å": {"Mn–P": 2.31, "U–P": 2.9}, "neighbours": {"U1": "6 P at 2.90 Å, 12 Mn (6 at 3.10, 3 at 3.32 and 3 at 3.41 Å) and 2 U at 3.59 Å [UP₆ trigonal prism]", "U2": "6 P at 2.90 Å, 9 Mn (6 at 3.09 and 3 at 3.37 Å) and 2 U at 3.59 Å [UP₆ trigonal prism]", "Mn1 and Mn3": "4 P at 2.39 to 2.42 Å, 5 Mn at 2.67 to 2.85 Å and 3 U at 3.09 to 3.41 Å [MnP₄ tetrahedron, angles 97 to 114°]", "Mn2": "4 P (1 at 2.31, 2 at 2.37 and 1 at 2.44 Å), 7 Mn at 2.67 to 2.81 Å and 1 U at 3.32 Å [MnP₄ tetrahedron, angles 98 to 118°]", "Mn4": "5 P (1 at 2.53, 2 at 2.57 and 2 at 2.65 Å) and 7 Mn at 2.79 to 2.85 Å", "P1": "9 Mn (3 at 2.31 and 6 at 2.65 Å)", "P2": "7 Mn at 2.39 to 2.57 Å and 2 U at 2.90 Å", "P3": "7 Mn at 2.37 to 2.53 Å and 2 U at 2.90 Å"}, "lowest_mixture_of_other_formulas": [{"formula": "UMn5P3", "space_group": "Pnma", "share_of_atoms": 0.857, "formation_energy_eV_per_atom": -0.696, "structure_is_from": "the Materials Project"}, {"formula": "Mn2P", "space_group": "Pnma", "share_of_atoms": 0.143, "formation_energy_eV_per_atom": -0.553, "structure_is_by_analogy": true}], "energy_above_that_mixture_meV_per_atom": -3}, "structure": {"cell": {"a": 9.729, "c": 3.591}, "sites": [["U", "1a", 0, 0, 0], ["U", "1d", "1/3", "2/3", 0.5], ["Mn", "3j", 0.0985, 0.389, 0], ["Mn", "3j", 0.3935, 0.2157, 0], ["Mn", "3k", 0.0494, 0.7691, 0.5], ["Mn", "3k", 0.5375, 0.1033, 0.5], ["P", "1e", "2/3", "1/3", 0], ["P", "3j", 0.0823, 0.626, 0], ["P", "3k", 0.2526, 0.0426, 0.5]], "relaxed_in": "r²SCAN", "before_relaxation": {"source": "a calculated one from the Materials Project", "space_group": "P-6", "cell": {"a": 9.69, "c": 3.605}, "sites": [["U", "1a", 0, 0, 0], ["U", "1d", "1/3", "2/3", 0.5], ["Mn", "3j", 0.0986, 0.3874, 0], ["Mn", "3j", 0.3938, 0.2192, 0], ["Mn", "3k", 0.0576, 0.7713, 0.5], ["Mn", "3k", 0.5372, 0.1025, 0.5], ["P", "1e", "2/3", "1/3", 0], ["P", "3j", 0.0769, 0.6215, 0], ["P", "3k", 0.2533, 0.0485, 0.5]]}}, "notes_on_the_results": {"notes": ["Through its 6 P, each U shares faces with 2 U, edges with 12 Mn, and corners with 18 Mn. Through their 4 P, Mn1 and Mn3 each share edges with 3 U and 5 Mn, and corners with 2 U and 14 Mn (Mn–P–Mn 97 to 141°). Through its 4 P, Mn2 shares edges with 1 U and 7 Mn, and corners with 4 U and 12 Mn (Mn–P–Mn 98 to 141°). Through its 5 P, Mn4 shares edges with 1 U and 11 Mn, and corners with 4 U and 12 Mn (Mn–P–Mn 113 to 137°).", "The formation energy is relative to α-U, antiferromagnetic δ-Mn (lower in r²SCAN than its usual form) and black P (measured enthalpies usually start from red P or else from white P, which lies higher).", "The Mn₂P in the mixture lies 18 meV per atom below a measured form, which is in space group P-62m (COD 1539073).", "The relaxed crystal is itself among the listed phases, one from the Materials Project, and the Materials Project or the COD lists a sample in its space group."]}, "run_times": {"relaxation_and_ground_state": ["r²SCAN single point, 109 runs (spin-polarised): from 41 s to 6.5 min (both of those: 21 atoms, 176 k-points, light settings) on 16 vCPUs, summing to 3.7 h.", "r²SCAN single point, 2 runs (21 atoms, 176 k-points, spin-polarised, light settings): 4.6 to 7.0 min each on 32 vCPUs (AMD EPYC).", "r²SCAN relaxation, 7 runs (21 atoms, spin-polarised): from 2.3 min (160 k-points, 2 steps) to 22 min (176 k-points, 11 steps) on 16 vCPUs (AMD EPYC), summing to 61 min.", "r²SCAN single point with band energies (21 atoms, 350 k-points, bands at 118 k-points, spin-polarised): 3.8 min on 16 vCPUs (AMD EPYC).", "r²SCAN single point with density of states (21 atoms, 72 k-points, 576-point k-mesh for the density of states, spin-polarised): 95 s on 16 vCPUs (AMD EPYC).", "r²SCAN+SOC single point with density of states (21 atoms, 72 k-points, 576-point k-mesh for the density of states): 12 min on 16 vCPUs (AMD EPYC).", "Together these used 86 vCPU-hours."]}}